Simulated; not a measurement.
{"formula": "GeO2", "space_group": "P3_121", "property": "relaxed structure and ground state", "method": {"name": "PBE+D3", "program": "dft", "in_general": "The crystal is relaxed with density functional theory in a plane-wave PAW code, using PBE+D3, with spin. That is PBE, a GGA functional, with the D3(BJ) correction for dispersion forces. DFT starts from a learned potential's guess (PET-MAD or PET-OMat) where that lies near the starting structure, and from the starting structure too where the guess goes far. A few collinear magnetic orders are tried wherever a moment survives, and the relaxation keeps the starting symmetry unless such an order lowers it. All this is at 0 K, for perfectly ordered crystals, without zero-point energy, spin–orbit coupling or a Hubbard U."}, "values": {"volume_Å3_per_atom": 13.73, "density_g_per_cm3": 4.22, "formation_energy_eV_per_atom": -1.624, "band_gap_eV": 3.3, "least_direct_gap_eV": 3.35, "magnetic_order": "none"}, "structure": {"cell": {"a": 4.993, "c": 5.724}, "sites": [["Ge", "3a", 0.4499, 0, "1/3"], ["O", "6c", 0.0857, 0.6939, 0.4203]], "relaxed_in": "PBE+D3", "starting_structure": "a measured one from the Crystallography Open Database", "before_relaxation": {"space_group": "P3_121", "cell": {"a": 4.989, "c": 5.653}, "sites": [["Ge", "3a", 0.4512, 0, "1/3"], ["O", "6c", 0.0952, 0.6978, 0.4238]]}}, "measured": ["Measured at 298 K: a = 4.989 Å and c = 5.653 Å (Lignie et al., Journal of Applied Crystallography, 2012; COD 2300365). The relaxed volume is 1.4% larger. In the measured cell, the relaxed fractional coordinates put every atom within 0.05 Å of its measured place."], "notes_on_the_results": {"notes": ["Relaxed GeO₂: space group P3_121, 9 atoms in the primitive cell, 13.73 Å³ per atom, 4.22 g/cm³", "Neighbours: Ge has 4 O (2 at 1.76 and 2 at 1.77 Å) [GeO₄ tetrahedron, angles 106 to 114°]. O has 2 Ge at 1.76 and 1.77 Å (128° apart). The shortest Ge–Ge distance is 3.17 Å.", "Formation energy: −1.624 eV per atom, from Ge (space group Fd-3m) and O₂ molecules.", "Magnetism: no moments survive from a start with parallel spins.", "Band gap (PBE+D3): 3.30 eV, indirect, from K to Γ. The least direct gap is 3.35 eV, at Γ."]}, "run_times": {"this_calculation": ["PBE+D3 single point, 2 runs (9 atoms): 6 s (100 k-points, spin-polarised) and 6 s (448 k-points) on 4 vCPUs (AMD EPYC).", "PBE+D3 relaxation (9 atoms, 100 k-points, 6 steps): 6 s on 4 vCPUs (AMD EPYC).", "PBE+D3 single point with band energies, 2 runs (9 atoms, 100 k-points): 6 s (bands at 42 k-points) and 8 s (bands at 85 k-points) on 4 vCPUs (AMD EPYC).", "s-dftd3, D3 dispersion energies at several volumes (9 atoms): 1 s on 4 vCPUs (AMD EPYC).", "Together these used 2.2 vCPU-minutes."]}}